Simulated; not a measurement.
{"material": "amorphous Si₀.₉Al₀.₁O₁.₉₅ on 4H-SiC", "family": "amorphous insulators on GaN and silicon carbide", "design": {"channel": "4H-SiC", "host": "Si", "guest": "Al", "share": 0.1, "nitrogen": 0}, "what": "one cell of amorphous Si₀.₉Al₀.₁O₁.₉₅", "formula": "Al4O78Si36", "method": "Quenched from the melt with the learned potential PET-MAD, which also gave the vibrations, and relaxed with its cell in r²SCAN (our DFT code). The gap with vibrations is from one snapshot, so its difference from the gap at rest is noisy. A gap is at Γ. It passes over one filled level for every 20 anions, and up to as many empty ones that are spread over fewer than ten atoms. The optical permittivity is from r²SCAN in VASP.", "check_against_measurements": {"summary": "Barriers for holes were compared with 18 photoemission values from three groups, mostly of simple oxides on GaN. A change of insulator within one group's values was 0.63 eV off, against 1.03 eV for predicting no change, but among the metal oxides alone it was hardly better than predicting no change. Barriers for electrons failed the same check (1.6 eV off, no better than no change), and oxynitrides, the interface's own dipole and the other properties are unchecked.", "properties": {"barrier for holes": {"bar": "missed, with an error in a change of 0.63 eV, where 0.5 was allowed and predicting no change gives 1.03", "least_change_taken_as_resolved": "0.65 eV"}}, "failed": {"barrier for electrons": "an error in a change of 1.63 eV, against a bar of 0.50 and 1.60 for predicting no change"}}, "known_limit": "Against 12 measured cases on GaN and SiC, ten of this method's conduction edges were within about 0.8 eV, as often high as low. MgO's was about 3 eV too low, and that of an oxide of Al and Ti 1.5 eV too high. So a change in the barrier for electrons between insulators was no better than predicting none.", "caveats": ["By our own rule, a cell is partly crystallised if its cations' strongest Bragg peak is over half a perfect crystal's. Glassy ones have 0.15 to 0.4 of it, and some lie between.", "The hybrid's gaps of these glasses can miss those of real films by about 2 eV either way. Silica's is 9.9 eV against a measured 8.9 (Afanas'ev and Stesmans, 2000), and MgO's barriers on GaN are 2.3 eV for holes and 0.1 for electrons, against a measured 1.2 and 2.8 (Supardan and colleagues, 2019)."], "quench_ps": 13.8, "partly_crystallised": false, "density_g_cm3": 2.31, "optical_permittivity_zz": 2.184, "gap_ev": {"r2scan": 5.558, "hse06": 6.68, "dielectric_dependent_pbe0": 9.633, "dielectric_dependent_pbe0_with_vibrations": 9.448}, "cations": {"Al": {"anions_around": 4.0, "median_bond_angstrom": 1.737}, "Si": {"anions_around": 4.0, "median_bond_angstrom": 1.616}}, "largest_force_left_ev_angstrom": 0.039, "structure_from_learned_potential": {"lattice_angstrom": [[11.935, 0.0, 0.0], [0.0, 11.935, 0.0], [0.0, 0.0, 11.935]], "sites_fractional": [["O", 0.245, 0.529, 0.3254], ["Si", 0.8676, 0.3135, 0.6725], ["O", 0.4363, 0.1258, 0.1976], ["O", 0.8075, 0.9841, 0.0999], ["O", 0.4358, 0.0573, 0.4965], ["O", 0.2441, 0.3281, 0.0601], ["Si", 0.2643, 0.2777, 0.7524], ["Al", 0.6407, 0.922, 0.7369], ["O", 0.8241, 0.2018, 0.1127], ["O", 0.0759, 0.8665, 0.8053], ["O", 0.0072, 0.63, 0.5247], ["Si", 0.8996, 0.4929, 0.2724], ["Si", 0.7671, 0.6463, 0.883], ["O", 0.9741, 0.8802, 0.0059], ["Si", 0.0709, 0.6023, 0.6444], ["Si", 0.2244, 0.0946, 0.9185], ["Si", 0.63, 0.0847, 0.9124], ["Si", 0.3163, 0.075, 0.1566], ["Si", 0.781, 0.7864, 0.2861], ["O", 0.1477, 0.9252, 0.5996], ["O", 0.4772, 0.9801, 0.7146], ["O", 0.4354, 0.5711, 0.4147], ["Si", 0.1024, 0.3739, 0.5785], ["O", 0.87, 0.0388, 0.3818], ["Al", 0.4522, 0.4329, 0.8475], ["O", 0.3481, 0.3145, 0.2632], ["O", 0.6898, 0.7094, 0.2254], ["Si", 0.7735, 0.599, 0.462], ["Si", 0.9205, 0.9152, 0.1253], ["O", 0.8549, 0.5464, 0.9099], ["O", 0.829, 0.7353, 0.797], ["O", 0.8963, 0.3722, 0.218], ["O", 0.8463, 0.5759, 0.1791], ["O", 0.8285, 0.4992, 0.3918], ["Si", 0.9593, 0.7503, 0.4881], ["Si", 0.0126, 0.9481, 0.8935], ["O", 0.6332, 0.9538, 0.8788], ["O", 0.4113, 0.8438, 0.5651], ["O", 0.9876, 0.5755, 0.7458], ["O", 0.8908, 0.3768, 0.7885], ["Si", 0.521, 0.447, 0.1156], ["Si", 0.4032, 0.9309, 0.4616], ["O", 0.2901, 0.8408, 0.7485], ["O", 0.8853, 0.1811, 0.6942], ["O", 0.5518, 0.3763, 0.7502], ["O", 0.738, 0.018, 0.688], ["O", 0.3422, 0.707, 0.2584], ["O", 0.4645, 0.8888, 0.3518], ["O", 0.0228, 0.2637, 0.0571], ["Si", 0.7982, 0.7456, 0.664], ["O", 0.3045, 0.0988, 0.0241], ["O", 0.5633, 0.2164, 0.5917], ["O", 0.3615, 0.1917, 0.7081], ["O", 0.6952, 0.0922, 0.2539], ["O", 0.3031, 0.9439, 0.1791], ["O", 0.144, 0.7128, 0.6649], ["O", 0.1728, 0.2842, 0.6523], ["O", 0.1313, 0.3792, 0.448], ["Si", 0.7357, 0.0243, 0.3631], ["Si", 0.5319, 0.643, 0.7542], ["O", 0.0863, 0.0385, 0.4085], ["O", 0.2178, 0.1538, 0.2089], ["Si", 0.1617, 0.839, 0.7061], ["O", 0.8843, 0.809, 0.2033], ["O", 0.7426, 0.3411, 0.6278], ["Al", 0.3514, 0.8465, 0.2707], ["O", 0.968, 0.3535, 0.5877], ["O", 0.5473, 0.3281, 0.1809], ["O", 0.4848, 0.4229, 0.99], ["O", 0.1911, 0.2216, 0.8656], ["O", 0.7393, 0.1496, 0.8613], ["O", 0.9114, 0.0109, 0.8323], ["O", 0.107, 0.0349, 0.9378], ["O", 0.1332, 0.3587, 0.2392], ["O", 0.8452, 0.7166, 0.4007], ["Si", 0.7396, 0.0995, 0.1263], ["Si", 0.1356, 0.4531, 0.3343], ["Si", 0.9881, 0.0631, 0.3162], ["Si", 0.5366, 0.5557, 0.502], ["O", 0.0253, 0.5298, 0.309], ["O", 0.0058, 0.9825, 0.2069], ["Si", 0.2363, 0.2892, 0.1886], ["Si", 0.1381, 0.9273, 0.464], ["O", 0.44, 0.5757, 0.8191], ["Si", 0.9544, 0.4831, 0.842], ["O", 0.9846, 0.1874, 0.2688], ["Si", 0.4128, 0.8552, 0.6992], ["O", 0.5201, 0.224, 0.3755], ["O", 0.7364, 0.6866, 0.0098], ["O", 0.6386, 0.5184, 0.119], ["Si", 0.8186, 0.0888, 0.7674], ["Si", 0.3675, 0.5799, 0.2955], ["O", 0.6323, 0.1063, 0.0456], ["Si", 0.4192, 0.0916, 0.7781], ["O", 0.644, 0.6103, 0.4349], ["O", 0.6545, 0.6188, 0.8109], ["O", 0.7215, 0.89, 0.3447], ["O", 0.6828, 0.81, 0.6523], ["O", 0.4333, 0.5194, 0.1934], ["O", 0.3058, 0.0353, 0.8288], ["O", 0.1457, 0.4938, 0.6261], ["Si", 0.7266, 0.618, 0.1281], ["O", 0.525, 0.6216, 0.6194], ["O", 0.5028, 0.7798, 0.7649], ["O", 0.5128, 0.1373, 0.8624], ["Si", 0.4665, 0.2474, 0.2533], ["O", 0.6546, 0.0653, 0.4619], ["Si", 0.5437, 0.1431, 0.4803], ["Al", 0.1248, 0.329, 0.9768], ["O", 0.2676, 0.9111, 0.4151], ["O", 0.3185, 0.3848, 0.8056], ["O", 0.0523, 0.8254, 0.4269], ["Si", 0.9387, 0.2575, 0.1603], ["O", 0.9017, 0.8091, 0.5957], ["O", 0.5653, 0.4268, 0.5312], ["O", 0.7925, 0.624, 0.594], ["O", 0.0627, 0.4413, 0.9088], ["Si", 0.6042, 0.342, 0.6326]]}, "structure_after_r2scan": {"lattice_angstrom": [[11.757, 0.137, -0.062], [0.137, 12.252, 0.192], [-0.062, 0.192, 11.816]], "sites_fractional": [["O", 0.2421, 0.5325, 0.3082], ["Si", 0.8693, 0.3189, 0.6687], ["O", 0.4408, 0.1314, 0.2031], ["O", 0.815, 0.0013, 0.1001], ["O", 0.4336, 0.055, 0.4969], ["O", 0.2385, 0.3237, 0.0587], ["Si", 0.2663, 0.2688, 0.7532], ["Al", 0.6539, 0.9356, 0.732], ["O", 0.8086, 0.2154, 0.1163], ["O", 0.0801, 0.8666, 0.8127], ["O", 0.0111, 0.6366, 0.5232], ["Si", 0.8969, 0.4931, 0.2749], ["Si", 0.7649, 0.6418, 0.8818], ["O", 0.9765, 0.8833, 0.0112], ["Si", 0.0727, 0.6052, 0.6465], ["Si", 0.2303, 0.091, 0.9228], ["Si", 0.6361, 0.0846, 0.9083], ["Si", 0.3218, 0.0798, 0.1606], ["Si", 0.7744, 0.7901, 0.2826], ["O", 0.1421, 0.9186, 0.6009], ["O", 0.4831, 0.9708, 0.7185], ["O", 0.4283, 0.5688, 0.413], ["Si", 0.1063, 0.3837, 0.5795], ["O", 0.8666, 0.0321, 0.3819], ["Al", 0.4582, 0.4215, 0.8473], ["O", 0.3459, 0.3144, 0.2634], ["O", 0.6851, 0.7143, 0.2211], ["Si", 0.7715, 0.6023, 0.4611], ["Si", 0.9226, 0.9219, 0.1286], ["O", 0.8576, 0.5457, 0.9135], ["O", 0.8232, 0.7323, 0.7959], ["O", 0.8903, 0.375, 0.2237], ["O", 0.8442, 0.5798, 0.1815], ["O", 0.8307, 0.5035, 0.3972], ["Si", 0.9568, 0.7533, 0.485], ["Si", 0.0208, 0.9492, 0.8994], ["O", 0.648, 0.9578, 0.8763], ["O", 0.417, 0.8446, 0.5667], ["O", 0.982, 0.575, 0.7413], ["O", 0.8777, 0.3859, 0.7827], ["Si", 0.5229, 0.4485, 0.118], ["Si", 0.4043, 0.9317, 0.462], ["O", 0.293, 0.8416, 0.7492], ["O", 0.8964, 0.1909, 0.6976], ["O", 0.559, 0.3655, 0.7519], ["O", 0.7529, 0.0268, 0.6835], ["O", 0.3456, 0.7118, 0.2559], ["O", 0.4669, 0.8903, 0.3529], ["O", 0.0121, 0.2681, 0.058], ["Si", 0.7926, 0.7487, 0.6614], ["O", 0.3139, 0.1062, 0.0261], ["O", 0.5629, 0.2114, 0.5947], ["O", 0.3546, 0.1774, 0.7028], ["O", 0.6884, 0.0917, 0.2539], ["O", 0.3093, 0.9515, 0.1815], ["O", 0.1431, 0.7113, 0.6762], ["O", 0.1736, 0.29, 0.6536], ["O", 0.1427, 0.3892, 0.45], ["Si", 0.7305, 0.0203, 0.3635], ["Si", 0.5284, 0.6316, 0.7521], ["O", 0.0846, 0.0397, 0.4125], ["O", 0.2186, 0.1548, 0.2109], ["Si", 0.1619, 0.8353, 0.7108], ["O", 0.879, 0.8167, 0.2019], ["O", 0.7426, 0.3357, 0.6161], ["Al", 0.3543, 0.8476, 0.2709], ["O", 0.9701, 0.3644, 0.5863], ["O", 0.5497, 0.3321, 0.1883], ["O", 0.4908, 0.4212, 0.9917], ["O", 0.1892, 0.213, 0.8647], ["O", 0.7441, 0.1511, 0.8582], ["O", 0.9235, 0.0195, 0.8344], ["O", 0.1164, 0.0285, 0.9491], ["O", 0.1298, 0.3564, 0.2421], ["O", 0.8413, 0.7176, 0.3974], ["Si", 0.7357, 0.1075, 0.1269], ["Si", 0.1382, 0.454, 0.3291], ["Si", 0.9847, 0.0623, 0.3174], ["Si", 0.5327, 0.5509, 0.5004], ["O", 0.0243, 0.528, 0.3059], ["O", 0.0096, 0.9817, 0.2123], ["Si", 0.2329, 0.2872, 0.1897], ["Si", 0.1352, 0.9258, 0.4643], ["O", 0.4369, 0.5592, 0.8111], ["Si", 0.95, 0.4817, 0.8371], ["O", 0.9747, 0.1845, 0.2683], ["Si", 0.4189, 0.8487, 0.7021], ["O", 0.5205, 0.2245, 0.3807], ["O", 0.7306, 0.6844, 0.0062], ["O", 0.6385, 0.5209, 0.1244], ["Si", 0.8294, 0.0964, 0.7661], ["Si", 0.3658, 0.584, 0.289], ["O", 0.6292, 0.1073, 0.0413], ["Si", 0.42, 0.0812, 0.7759], ["O", 0.64, 0.6036, 0.4305], ["O", 0.6544, 0.6072, 0.809], ["O", 0.7153, 0.8903, 0.3426], ["O", 0.6794, 0.8224, 0.651], ["O", 0.4317, 0.5221, 0.1891], ["O", 0.3113, 0.027, 0.8367], ["O", 0.1494, 0.4982, 0.6291], ["Si", 0.722, 0.621, 0.1288], ["O", 0.5253, 0.6178, 0.6154], ["O", 0.4987, 0.7623, 0.7692], ["O", 0.5163, 0.1321, 0.8524], ["Si", 0.4676, 0.2499, 0.2563], ["O", 0.652, 0.0589, 0.4656], ["Si", 0.5419, 0.1396, 0.4843], ["Al", 0.1188, 0.3212, 0.9736], ["O", 0.2667, 0.9097, 0.4161], ["O", 0.3278, 0.3649, 0.8095], ["O", 0.0483, 0.8299, 0.4236], ["Si", 0.9276, 0.2631, 0.1627], ["O", 0.8975, 0.8086, 0.5922], ["O", 0.5561, 0.4231, 0.5318], ["O", 0.786, 0.6319, 0.5927], ["O", 0.0628, 0.4312, 0.8962], ["Si", 0.6034, 0.335, 0.6302]]}, "run_times": ["r²SCAN and HSE06 on the channel's crystal in our DFT code (8 atoms): 8 s on 16 vCPUs (Intel Xeon).", "melt, quench and vibrations of the glass with PET-MAD, 6 runs (118 atoms): 2,426 to 2,746 s each on 4 vCPUs (AMD EPYC).", "r²SCAN relaxation of the glass in our DFT code, 6 runs (118 atoms): 82 to 181 s each on 16 vCPUs (AMD EPYC, Intel Xeon).", "levels of the glass in our DFT code, once with HSE06 and twice with dielectric-dependent PBE0, 6 runs (118 atoms): 219 to 574 s each on 16 vCPUs (AMD EPYC, Intel Xeon).", "melt and quench of the insulator on the channel with PET-MAD, 10 runs (289 atoms): 1,073 to 1,762 s each on 16 vCPUs (AMD EPYC).", "r²SCAN relaxation of the stack in our DFT code, 10 runs (385 atoms): 147 to 280 s each on 16 vCPUs (AMD EPYC)."]}